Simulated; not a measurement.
{"formula": "Ti3ZnC", "space_group": "C2/m", "property": "relaxed structure and formation energy", "method": {"name": "r²SCAN", "program": "dft", "known_error": "On alloys and other crystals with few anions or none in our tests, it missed measured formation enthalpies by 0.05 eV per atom and volumes by 1.5% on average. Its competing phases and elements may have used any of our builds. Put on one zero, their energies agreed within 0.13 meV per atom in nine of ten, but about one magnetic run in fifty ended in another state."}, "notes": ["A learned potential took the relaxation's first steps, and DFT finished it. No distortion of lower symmetry was looked for, except any that an order of spins or orbitals brings, so the crystal may be unstable against one.", "The hull is built from a list of measured and predicted phases of these elements, in the same method. Most of those were relaxed by a learned potential and then loosely by DFT, which in a few left the potential's cell as it was.", "In our tests the cohesive energies of 22 transition metals missed by 0.4 eV per atom on average, and a compound carries its elements' errors in proportion.", "The states at the Fermi level are averaged over about 0.1 eV.", "A label such as Ti1 counts that element's sites, in the structure's order.", "The formation energy is relative to ω-Ti (lower in r²SCAN than its usual form), hcp Zn and graphite."], "structure": {"cell": {"a": 9.687, "b": 4.319, "c": 7.319, "beta": 113.36}, "sites": [["Ti", "4i", 0.1095, 0, 0.2026], ["Ti", "4i", 0.1468, 0, 0.6578], ["Ti", "4i", 0.3601, 0, 0.0704], ["Zn", "4i", 0.3965, 0, 0.5624], ["C", "4i", 0.1229, 0, 0.9254]], "relaxed_in": "r²SCAN", "before_relaxation": {"source": "a calculated one from the Alexandria database", "space_group": "C2/m", "cell": {"a": 9.73, "b": 4.333, "c": 7.39, "beta": 113.7}, "sites": [["Ti", "4i", 0.1099, 0, 0.202], ["Ti", "4i", 0.1457, 0, 0.6594], ["Ti", "4i", 0.3604, 0, 0.0693], ["Zn", "4i", 0.3952, 0, 0.5633], ["C", "4i", 0.1229, 0, 0.9261]]}}, "values": {"formation_energy_eV_per_atom": -0.529, "energy_above_hull_meV_per_atom": 42, "cohesive_energy_eV_per_atom": 5.16, "band_gap_eV": 0.0, "states_at_fermi_level_per_eV_per_atom": 0.52, "unenhanced_sommerfeld_coefficient_mJ_per_K2_per_mol_of_atoms": 1.23, "density_g_per_cm3": 5.22, "volume_Å3_per_atom": 14.06, "magnetic_order": "none", "dimensions_of_bonding": 3, "is_polar": false, "nearest_neighbours_Å": {"Ti–C": 2.06, "Zn–Zn": 2.51}, "neighbours": {"Ti1": "2 C at 2.07 and 2.08 Å (92° apart), 3 Zn (2 at 2.78 and 1 at 2.98 Å) and 10 Ti at 2.88 to 3.21 Å", "Ti2": "1 C at 2.06 Å, 5 Zn (2 at 2.63, 1 at 2.77 and 2 at 3.11 Å) and 8 Ti at 2.87 to 3.21 Å", "Ti3": "3 C (1 at 2.11 and 2 at 2.16 Å), 1 Zn at 2.79 Å and 11 Ti at 2.91 to 3.26 Å", "Zn": "1 Zn at 2.51 Å and 9 Ti at 2.63 to 3.11 Å", "C": "6 Ti at 2.06 to 2.16 Å [CTi₆ octahedron, angles 86 to 95°]"}, "lowest_mixture_of_other_formulas": [{"formula": "Ti3C2", "space_group": "Fddd", "share_of_atoms": 0.5, "formation_energy_eV_per_atom": -0.903, "structure_is_from": "Alexandria"}, {"formula": "Ti2Zn", "space_group": "I4/mmm", "share_of_atoms": 0.3, "formation_energy_eV_per_atom": -0.18, "structure_is_from": "the Materials Project"}, {"formula": "TiZn", "space_group": "P4/mmm", "share_of_atoms": 0.2, "formation_energy_eV_per_atom": -0.263, "structure_is_by_analogy": true}], "energy_above_that_mixture_meV_per_atom": 29}, "notes_on_the_results": {"notes": ["Through its 2 C, Ti1 shares an edge with 1 Ti, and corners with 8 Ti (Ti–C–Ti 89 to 177°). Through its 1 C, Ti2 shares corners with 5 Ti (Ti–C–Ti 88 to 177°). Through its 3 C, Ti3 shares edges with 2 Ti, and corners with 11 Ti (Ti–C–Ti 88 to 177°). That count leaves out Zn.", "The crystal lies 42 meV per atom above another structure of this formula, one built by analogy with a form of Ti₃NiC, in space group Cmcm. That structure has a formation energy of −0.571 eV per atom and 14.0 Å³ per atom, and is listed with 10 atoms in its primitive cell. On its own mesh of k-points, that structure's gap is zero in r²SCAN.", "No lower state came from starting with parallel or opposed spins."]}, "run_times": {"relaxation_and_ground_state": ["The learned potential PET-MAD, first guess at the structure, which DFT may not use (10 atoms): 14 s on 4 vCPUs (AMD EPYC).", "r²SCAN single point, 3 runs (10 atoms): from 10 s to 32 s (both of those: 240 k-points, light settings) on 4 vCPUs, summing to 55 s.", "r²SCAN single point, 9 runs: from 12 s (10 atoms, 240 k-points, spin-polarised, light settings) to 79 s (20 atoms, 120 k-points, spin-polarised, light settings) on 16 vCPUs (Intel Xeon), summing to 4.8 min.", "r²SCAN relaxation (10 atoms, 300 k-points, 6 steps): 29 s on 16 vCPUs (Intel Xeon).", "r²SCAN single point with band energies (10 atoms, 324 k-points, bands at 429 k-points): 21 s on 16 vCPUs (Intel Xeon).", "Together these used 94 vCPU-minutes."]}}